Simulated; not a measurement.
{"formula": "Rb2GaBS4", "space_group": "Fddd", "property": "relaxed structure and formation energy", "method": {"name": "r²SCAN+rVV10", "program": "dft"}, "notes": ["A learned potential took the relaxation's first steps, and DFT finished it. No distortion of lower symmetry was looked for, except any that an order of spins or orbitals brings, so the crystal may be unstable against one.", "The hull is built from a list of measured and predicted phases of these elements, in the same method. Most of those were relaxed by a learned potential and then loosely by DFT, which in a few left the potential's cell as it was.", "Our list of phases has no other structure of this formula, so none was compared.", "The gap in r²SCAN+rVV10 is typically 20 to 30% too narrow, by our tests."], "values": {"formation_energy_eV_per_atom": -1.076, "energy_above_hull_meV_per_atom": 63, "cohesive_energy_eV_per_atom": 3.99, "band_gap_eV": 3.17, "gap_is_direct": false, "least_direct_gap_eV": 3.35, "density_g_per_cm3": 3.06, "volume_Å3_per_atom": 25.73, "magnetic_order": "none", "dimensions_of_bonding": 3, "is_polar": false, "nearest_neighbours_Å": {"B–S": 1.97, "Ga–S": 2.26, "Rb–S": 3.38}, "neighbours": {"Rb": "8 S (4 at 3.38, 2 at 3.45 and 2 at 3.73 Å) [2 more S at 4.35 Å]", "Ga": "4 S at 2.26 Å [GaS₄, with angles of 88, 121 and 122°]", "B": "4 S at 1.97 Å", "S": "1 B at 1.97 Å, 1 Ga at 2.26 Å (B–S–Ga 83°) and 4 Rb (2 at 3.38, 1 at 3.45 and 1 at 3.73 Å)"}, "shortest_distances_of_other_pairs_Å": {"Rb–Ga": 3.86, "Rb–B": 3.86}, "lowest_mixture_of_other_formulas": [{"formula": "RbBS2", "space_group": "R-3c", "share_of_atoms": 0.5, "formation_energy_eV_per_atom": -1.018, "structure_is_from": "the Materials Project"}, {"formula": "RbGaS2", "space_group": "C2/c", "share_of_atoms": 0.5, "formation_energy_eV_per_atom": -1.26, "structure_is_from": "the Materials Project"}], "energy_above_that_mixture_meV_per_atom": 63}, "structure": {"origin_choice": 2, "cell": {"a": 5.617, "b": 12.898, "c": 22.729}, "sites": [["Rb", "16g", 0.125, 0.125, 0.445], ["Ga", "8a", 0.125, 0.125, 0.125], ["B", "8b", 0.125, 0.125, 0.625], ["S", "32h", 0.0856, 0.2898, 0.9243]], "relaxed_in": "r²SCAN+rVV10", "before_relaxation": {"source": "a calculated one from the Alexandria database", "space_group": "Fddd", "origin_choice": 2, "cell": {"a": 5.687, "b": 13.513, "c": 23.252}, "sites": [["Rb", "16g", 0.125, 0.125, 0.4458], ["Ga", "8a", 0.125, 0.125, 0.125], ["B", "8b", 0.125, 0.125, 0.625], ["S", "32h", 0.083, 0.2926, 0.9226]]}}, "notes_on_the_results": {"notes": ["Through its 4 S, Ga shares edges with 2 B. Through its 4 S, B shares edges with 2 Ga. That count leaves out Rb.", "The formation energy is relative to bcc Rb, α-Ga, α-rhombohedral B and orthorhombic S₈.", "No moments survive from a start with parallel spins.", "The band gap is indirect, from Γ to a point near k = (0.36, 1, 1). The least direct gap lies at Γ. Here k is in the reciprocal axes of the conventional cell."], "on_the_method": {"known_error": "On compounds with a large volume per atom in our tests, it missed measured formation enthalpies by 0.06 eV per atom and volumes by 1.7% on average. Its competing phases and elements may have used any of our builds. Put on one zero, their energies agreed within 0.13 meV per atom in nine of ten, but about one magnetic run in fifty ended in another state."}}, "run_times": {"relaxation_and_ground_state": ["The learned potential PET-MAD, first guess at the structure, which DFT may not use (16 atoms): 14 s on 4 vCPUs (AMD EPYC).", "r²SCAN+rVV10 single point (16 atoms, 20 k-points, spin-polarised): 28 s on 4 vCPUs (Intel Xeon).", "r²SCAN+rVV10 single point (16 atoms, 120 k-points): 7 s on 16 vCPUs (Intel Xeon).", "r²SCAN+rVV10 relaxation (16 atoms, 20 k-points, 6 steps): 29 s on 16 vCPUs (Intel Xeon).", "r²SCAN+rVV10 single point with band energies (16 atoms, 20 k-points, bands at 42 k-points): 8 s on 16 vCPUs (Intel Xeon).", "r²SCAN+rVV10 single point with band energies (16 atoms, 20 k-points, bands at 17 k-points): 16 s on 4 vCPUs (Intel Xeon).", "Together these used 16 vCPU-minutes."]}}